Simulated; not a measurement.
{"formula": "TlRuO4Cl", "space_group": "C2/m", "property": "relaxed structure and formation energy", "method": {"name": "r²SCAN+rVV10", "program": "our DFT code", "known_error": "On layered crystals in our tests, it missed measured formation enthalpies by 0.08 eV per atom and volumes by 1.9% on average. Its competing phases and elements may have used any of our builds. Put on one zero, their energies agreed within 0.13 meV per atom in nine of ten, but about one magnetic run in fifty ended in another state."}, "notes": ["The values with spin–orbit coupling rest on a further run, with no atom moved. All the others leave it out. In our tests on six compounds, our DFT code and VASP differed by 0.01 eV per atom on average in the coupling's effect on the formation energy.", "The hull is built from a list of measured and predicted phases of these elements, in the same method. Most of those were relaxed by a learned potential and then loosely by DFT, which in a few left the potential's cell as it was.", "In our tests the cohesive energies of 22 transition metals missed by 0.4 eV per atom on average, and a compound carries its elements' errors in proportion.", "Without spin–orbit coupling, which lowers free atoms of Tl, Pb, Bi and Po, the cohesive energy is too high.", "A label such as O1 counts that element's sites, in the structure's order.", "The formation energy is relative to hcp Tl, hcp Ru, Cl₂ molecules and O₂ molecules.", "Our list of phases has no other structure of this formula, so none was compared."], "caution": "Some of these results are doubtful; see the notes after them.", "structure": {"cell": {"a": 11.171, "b": 7.229, "c": 6.692, "beta": 102.27}, "sites": [["Tl", "4i", 0.1847, 0, 0.0425], ["Ru", "4i", 0.3633, 0, 0.7088], ["Cl", "4i", 0.0234, 0, 0.2666], ["O", "4i", 0.2985, 0, 0.4567], ["O", "4i", 0.4833, 0, 0.2112], ["O", "8j", 0.2056, 0.3282, 0.1616]], "relaxed_in": "r²SCAN+rVV10", "before_relaxation": {"source": "a calculated one from the Alexandria database", "space_group": "C2/m", "cell": {"a": 12.059, "b": 7.933, "c": 7.14, "beta": 101.18}, "sites": [["Tl", "4i", 0.1731, 0, 0.0289], ["Ru", "4i", 0.356, 0, 0.7174], ["Cl", "4i", 0.0241, 0, 0.2612], ["O", "4i", 0.3025, 0, 0.4766], ["O", "4i", 0.4995, 0, 0.2182], ["O", "8j", 0.2042, 0.3361, 0.1676]]}}, "values": {"formation_energy_eV_per_atom": -0.799, "energy_above_hull_meV_per_atom": 141, "cohesive_energy_eV_per_atom": 3.91, "band_gap_eV": 0.74, "gap_is_direct": false, "least_direct_gap_eV": 0.88, "density_g_per_cm3": 5.09, "volume_Å3_per_atom": 18.86, "magnetic_order": "none", "formation_energy_with_spin_orbit_eV_per_atom": -0.781, "band_gap_with_spin_orbit_eV": 0.75, "least_direct_gap_with_spin_orbit_eV": 0.9, "dimensions_of_bonding": 2, "is_polar": false, "nearest_neighbours_Å": {"Ru–O": 1.68, "Tl–O": 2.37, "Tl–Cl": 2.58}, "neighbours": {"Tl": "5 O (2 at 2.37, 2 at 2.50 and 1 at 2.79 Å) and 2 Cl at 2.58 and 2.76 Å [1 more O at 3.29 Å]", "Ru": "4 O (1 at 1.68, 1 at 1.69 and 2 at 1.78 Å) [RuO₄ tetrahedron, angles 88 to 121°]", "Cl": "2 Tl at 2.58 and 2.76 Å (98° apart)", "O1": "1 Ru at 1.69 Å and 1 Tl at 2.79 Å (Ru–O–Tl 178°)", "O2": "1 Ru at 1.68 Å", "O3": "1 Ru at 1.78 Å and 2 Tl at 2.37 and 2.50 Å"}, "shortest_distances_of_other_pairs_Å": {"Tl–Ru": 3.3, "Tl–Tl": 3.98}, "lowest_mixture_of_other_formulas": [{"formula": "Tl2Ru2O7", "space_group": "Fd-3m", "share_of_atoms": 0.524, "formation_energy_eV_per_atom": -1.096, "structure_is_from": "the Materials Project"}, {"formula": "TlCl3", "space_group": "C2/m", "share_of_atoms": 0.191, "formation_energy_eV_per_atom": -0.939, "structure_is_from": "the Materials Project"}, {"formula": "Ru2O5", "space_group": "C2/c", "share_of_atoms": 0.167, "formation_energy_eV_per_atom": -1.075, "structure_is_from": "Alexandria"}, {"formula": "O2", "space_group": "C2/m", "share_of_atoms": 0.119, "formation_energy_eV_per_atom": -0.068, "structure_is_from": "the Materials Project"}], "energy_above_that_mixture_meV_per_atom": 141}, "notes_on_the_results": {"notes": ["DFT reaches this structure both by itself and after a learned potential has taken the relaxation's first steps. No distortion of lower symmetry was looked for, except any that an order of spins or orbitals brings, so the crystal may be unstable against one.", "Through its 2 Cl and 5 O, Tl shares edges with 3 Tl and 1 Ru, and corners with 3 Ru. Through its 4 O, Ru shares an edge with 1 Tl, and corners with 3 Tl.", "The strongest bonds, judged by their lengths, form layers, and the shortest contact between those is Tl–O at 2.79 Å.", "No moments survive from a start with parallel spins.", "The band gap is indirect, from a point near k = (0.49, 0, −0.21) to the zone-boundary point k = (0, 0, 0.5). The least direct gap lies at a point near k = (0.36, 0, −0.37). Here k is in the reciprocal axes of the conventional cell.", "At its size, the gap in r²SCAN+rVV10 is typically 20 to 40% too narrow, by our tests, and can be under half the real one."]}, "run_times": {"relaxation_and_ground_state": ["The learned potential PET-MAD, first guess at the structure, which DFT may not use (14 atoms): 10 s on 4 vCPUs (Intel Xeon).", "Our DFT code, r²SCAN+rVV10 single point, 3 runs (14 atoms): from 6 s (48 k-points, spin-polarised) to 8 s (192 k-points) on 16 vCPUs (Intel Xeon), summing to 20 s.", "Our DFT code, r²SCAN+rVV10 single point, 2 runs (14 atoms): 11 s (48 k-points) and 23 s (30 k-points, spin-polarised) on 4 vCPUs (Intel Xeon).", "Our DFT code, r²SCAN+rVV10 relaxation, 4 runs (14 atoms): from 11 s (48 k-points, 5 steps) to 16 s (72 k-points, 11 steps) on 16 vCPUs (Intel Xeon), summing to 53 s.", "Our DFT code, r²SCAN+rVV10 single point with band energies, 3 runs (14 atoms, 84 k-points): from 8 s (bands at 49 k-points) to 14 s (bands at 151 k-points) on 16 vCPUs (Intel Xeon), summing to 35 s.", "Our DFT code, r²SCAN+rVV10+SOC single point with band energies (14 atoms, 48 k-points, bands at 14 k-points): 18 s on 16 vCPUs (Intel Xeon).", "Together these used 37 vCPU-minutes."]}}